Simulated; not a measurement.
{"material": "amorphous Zr₀.₆La₀.₄O₁.₈ on Ga₂AsSb", "family": "amorphous insulators on silicon, germanium and other cubic channels", "design": {"channel": "Ga2AsSb", "host": "Zr", "guest": "La", "share": 0.4, "nitrogen": 0}, "what": "one periodic stack of amorphous Zr₀.₆La₀.₄O₁.₈ and Ga₂AsSb(001), with two interfaces", "formula": "Ga48La20Zr30As20O102Sb20", "method": "A stack is periodic, with two abrupt interfaces on Ga₂AsSb(001), and has no native oxide, interlayer, hydrogen or fixed charge. Both of the channel's faces end in Ga. The insulator has just enough extra anions to take the electrons of the faces' cut bonds. The channel is an unstrained, ordered cell of eight atoms, and not a random alloy. The insulator was melted and quenched between the faces by the learned potential PET-MAD, with every mass set to 25 u, under restraints that keep the channel whole, its back bonds free of anions, the anions apart and the film unpolarised. Then r²SCAN relaxed it for up to about eight steps at one k-point, with the channel's inner planes held, and lined up the two sides by the potentials at their atoms. The insulator's edges are medians over 6 cells of the glass alone, which PET-MAD quenched and r²SCAN relaxed. They are from PBE0 with 1/ε∞ of exact exchange, in one snapshot of PET-MAD's zero-point and 300 K vibrations. The channel's edges are HSE06's at r²SCAN's lattice, with the valence edge raised as spin–orbit coupling raises r²SCAN's. The code is our DFT code, but for the channel's lattice and spin–orbit shift and the glass's ε∞, which are VASP's.", "check_against_measurements": {"summary": "This method failed its check, against internal photoemission from one group on 12 channels and photoemission from seven groups on silicon. Between channels, a change in the insulator's conduction edge over the channel's valence edge was 0.68 eV off (root mean square), where 0.5 was allowed and predicting no change gives 0.70. A change of insulator was 0.69 eV off for electrons, against 0.64, and 0.87 for holes, against 0.92. Without silica, both were about twice as far off as predicting no change. Against internal photoemission, the conduction edges of insulators other than silica lay 0.5 eV too low on silicon, on average, and 0.5 eV too high on germanium. Barriers for holes were 0.7 eV too high on average, and Al₂O₃'s and HfO₂'s on silicon 0.9 to 2.3 eV too high. Nine of the alloy channels weren't compared, SiGe among them. The channel's gap, which the barrier for electrons subtracts, is unchecked, as are the density, the permittivity and the bonds.", "properties": {}}, "caveats": ["The potential feels no long-range field, and it sets where the ions near the interface end up, and so the interface's dipole. Melting eight pairs again in r²SCAN moved their mean barriers by up to 0.7 eV, and the standard errors leave that out.", "A stack has a gap if r²SCAN gives it over 0.3 eV at its one k-point. The others are averaged in, and the mean is unsound if they are the majority.", "By our own rule, a cell is partly crystallised if its cations' strongest Bragg peak is over half a perfect crystal's. Glassy ones have 0.15 to 0.4 of it, and some lie between.", "The hybrid's gaps of these glasses can miss those of real films by about 2 eV either way. Silica's is 9.9 eV against a measured 8.9 (Afanas'ev and Stesmans, 2000)."], "this_stack": {"electron_barrier_ev": 2.336, "hole_barrier_ev": 2.791, "r2scan_gap_at_one_k_point_ev": 1.228}, "mean_of_all_stacks": {"electron_barrier_ev": 2.282, "hole_barrier_ev": 2.845, "percent_with_a_gap": 90.0}, "partly_crystallised": false, "strongest_bragg_peak_of_the_cations": 0.296, "mean_atom_of_the_channel_faces": {"bonds_to_insulator_anions": 1.875, "bonds_to_insulator_cations": 0.0, "bonds_along_the_face": 0.0, "share_with_under_four_bonds": 0.125}, "largest_force_left_ev_angstrom": 0.07, "quench_ps": 13.8, "structure_from_learned_potential": {"lattice_angstrom": [[11.814, 0.0, 0.0], [0.0, 11.814, 0.0], [0.0, 0.0, 32.931]], "sites_fractional": [["Ga", 0.0472, 0.0125, 0.4519], ["Ga", 0.2103, 0.2536, 0.4476], ["Ga", 0.0146, 0.4996, 0.4474], ["Ga", 0.2248, 0.7217, 0.4421], ["Ga", 0.5196, 0.0222, 0.4448], ["Ga", 0.7198, 0.2298, 0.446], ["Ga", 0.5604, 0.5049, 0.464], ["Ga", 0.698, 0.7584, 0.4582], ["As", 0.1147, 0.3768, 0.3979], ["Sb", 0.3641, 0.1349, 0.4063], ["As", 0.1316, 0.8751, 0.4011], ["Sb", 0.3879, 0.6024, 0.4113], ["As", 0.6267, 0.3776, 0.4045], ["Sb", 0.8791, 0.1137, 0.4082], ["As", 0.6162, 0.8756, 0.4026], ["Sb", 0.8631, 0.636, 0.4136], ["Ga", 0.0002, 0.2425, 0.3585], ["Ga", 0.2453, 0.0029, 0.358], ["Ga", 0.002, 0.748, 0.3611], ["Ga", 0.2446, 0.501, 0.3592], ["Ga", 0.505, 0.2536, 0.3602], ["Ga", 0.7428, 0.9982, 0.3598], ["Ga", 0.5007, 0.7425, 0.3608], ["Ga", 0.7458, 0.5053, 0.3612], ["As", 0.125, 0.125, 0.3139], ["Sb", 0.375, 0.375, 0.3139], ["As", 0.125, 0.625, 0.3139], ["Sb", 0.375, 0.875, 0.3139], ["As", 0.625, 0.125, 0.3139], ["Sb", 0.875, 0.375, 0.3139], ["As", 0.625, 0.625, 0.3139], ["Sb", 0.875, 0.875, 0.3139], ["Ga", 0.0087, 0.0, 0.2691], ["Ga", 0.2413, 0.25, 0.2691], ["Ga", 0.0087, 0.5, 0.2691], ["Ga", 0.2413, 0.75, 0.2691], ["Ga", 0.5087, 0.0, 0.2691], ["Ga", 0.7413, 0.25, 0.2691], ["Ga", 0.5087, 0.5, 0.2691], ["Ga", 0.7413, 0.75, 0.2691], ["As", 0.125, 0.375, 0.2242], ["Sb", 0.375, 0.125, 0.2242], ["As", 0.125, 0.875, 0.2242], ["Sb", 0.375, 0.625, 0.2242], ["As", 0.625, 0.375, 0.2242], ["Sb", 0.875, 0.125, 0.2242], ["As", 0.625, 0.875, 0.2242], ["Sb", 0.875, 0.625, 0.2242], ["Ga", 0.0087, 0.25, 0.1794], ["Ga", 0.2413, 0.0, 0.1794], ["Ga", 0.0087, 0.75, 0.1794], ["Ga", 0.2413, 0.5, 0.1794], ["Ga", 0.5087, 0.25, 0.1794], ["Ga", 0.7413, 0.0, 0.1794], ["Ga", 0.5087, 0.75, 0.1794], ["Ga", 0.7413, 0.5, 0.1794], ["As", 0.125, 0.125, 0.1345], ["Sb", 0.375, 0.375, 0.1345], ["As", 0.125, 0.625, 0.1345], ["Sb", 0.375, 0.875, 0.1345], ["As", 0.625, 0.125, 0.1345], ["Sb", 0.875, 0.375, 0.1345], ["As", 0.625, 0.625, 0.1345], ["Sb", 0.875, 0.875, 0.1345], ["Ga", 0.0123, 0.002, 0.0906], ["Ga", 0.2446, 0.2462, 0.0907], ["Ga", 0.0084, 0.5054, 0.092], ["Ga", 0.2462, 0.7459, 0.0882], ["Ga", 0.5122, 0.0, 0.0872], ["Ga", 0.741, 0.2481, 0.091], ["Ga", 0.5041, 0.5088, 0.0896], ["Ga", 0.7365, 0.7529, 0.0884], ["As", 0.1246, 0.3756, 0.0503], ["Sb", 0.3794, 0.1308, 0.0416], ["As", 0.1389, 0.8864, 0.0462], ["Sb", 0.3887, 0.6362, 0.0371], ["As", 0.6337, 0.3899, 0.0488], ["Sb", 0.872, 0.1196, 0.0467], ["As", 0.6262, 0.8747, 0.0387], ["Sb", 0.8867, 0.6396, 0.0465], ["Ga", 0.9822, 0.2757, 0.0101], ["Ga", 0.2724, 0.9808, 0.9965], ["Ga", 0.9941, 0.7969, 0.005], ["Ga", 0.225, 0.5126, 0.0097], ["Ga", 0.5259, 0.2639, 0.0069], ["Ga", 0.77, 0.9799, 0.9968], ["Ga", 0.4988, 0.7881, 0.9832], ["Ga", 0.7765, 0.4896, 0.0063], ["O", 0.8331, 0.5888, 0.7844], ["Zr", 0.949, 0.6156, 0.8411], ["La", 0.1032, 0.9334, 0.6076], ["O", 0.2967, 0.7287, 0.9056], ["Zr", 0.1387, 0.2743, 0.741], ["La", 0.8932, 0.1556, 0.831], ["La", 0.794, 0.823, 0.6306], ["O", 0.7118, 0.7872, 0.7683], ["O", 0.8683, 0.5751, 0.6392], ["O", 0.3375, 0.9366, 0.6396], ["La", 0.6019, 0.1315, 0.6442], ["O", 0.327, 0.2667, 0.7396], ["O", 0.6193, 0.5822, 0.7242], ["O", 0.191, 0.7848, 0.5693], ["O", 0.0292, 0.2421, 0.959], ["Zr", 0.1475, 0.6671, 0.9174], ["O", 0.1942, 0.4714, 0.6259], ["O", 0.7066, 0.4804, 0.5786], ["O", 0.7237, 0.0549, 0.9523], ["O", 0.5103, 0.0647, 0.8985], ["La", 0.357, 0.8711, 0.5381], ["O", 0.1419, 0.1017, 0.7317], ["La", 0.6159, 0.0193, 0.5363], ["O", 0.0771, 0.4395, 0.7476], ["Zr", 0.6482, 0.1595, 0.9159], ["Zr", 0.2368, 0.5954, 0.7796], ["O", 0.0203, 0.8978, 0.4913], ["La", 0.4502, 0.66, 0.8669], ["O", 0.1269, 0.6932, 0.6465], ["O", 0.2183, 0.7864, 0.761], ["O", 0.4721, 0.9577, 0.4925], ["O", 0.1966, 0.3098, 0.9009], ["O", 0.6239, 0.6929, 0.6271], ["O", 0.7317, 0.0644, 0.858], ["Zr", 0.1302, 0.75, 0.706], ["O", 0.2486, 0.6223, 0.7144], ["O", 0.5717, 0.2553, 0.9566], ["O", 0.0168, 0.4091, 0.4934], ["O", 0.4912, 0.7078, 0.7729], ["O", 0.3207, 0.6921, 0.8177], ["O", 0.9806, 0.3511, 0.6285], ["O", 0.6129, 0.6468, 0.4843], ["La", 0.7291, 0.865, 0.8356], ["O", 0.2094, 0.0431, 0.9509], ["La", 0.3686, 0.3534, 0.6727], ["O", 0.8707, 0.314, 0.556], ["O", 0.5804, 0.4809, 0.8095], ["O", 0.3113, 0.5568, 0.5478], ["Zr", 0.1319, 0.3794, 0.8526], ["O", 0.6315, 0.9177, 0.659], ["O", 0.0461, 0.1647, 0.5786], ["La", 0.4137, 0.3542, 0.8005], ["O", 0.5951, 0.3098, 0.676], ["O", 0.2509, 0.0209, 0.5638], ["Zr", 0.6648, 0.9295, 0.7273], ["O", 0.4923, 0.0554, 0.5899], ["O", 0.121, 0.3527, 0.5566], ["Zr", 0.1133, 0.1588, 0.9159], ["Zr", 0.0908, 0.7457, 0.5229], ["La", 0.7196, 0.242, 0.7311], ["O", 0.0032, 0.2554, 0.8738], ["O", 0.1257, 0.908, 0.6811], ["O", 0.5939, 0.5149, 0.8922], ["O", 0.4615, 0.8659, 0.8445], ["O", 0.9058, 0.7866, 0.8137], ["Zr", 0.6911, 0.3446, 0.5402], ["O", 0.1596, 0.3154, 0.6816], ["O", 0.1774, 0.1093, 0.641], ["O", 0.9336, 0.9763, 0.6394], ["La", 0.9136, 0.3968, 0.9216], ["O", 0.3782, 0.5011, 0.7562], ["O", 0.7785, 0.0282, 0.7561], ["La", 0.3464, 0.9476, 0.8997], ["O", 0.531, 0.8246, 0.5685], ["O", 0.2263, 0.0945, 0.8721], ["Zr", 0.3881, 0.8474, 0.7875], ["Zr", 0.0926, 0.8375, 0.8063], ["O", 0.2349, 0.7908, 0.4918], ["Zr", 0.4933, 0.8167, 0.635], ["La", 0.6857, 0.5022, 0.6625], ["Zr", 0.1901, 0.4696, 0.5182], ["O", 0.5497, 0.2253, 0.7716], ["O", 0.5406, 0.9501, 0.7731], ["O", 0.2459, 0.9138, 0.8231], ["La", 0.0366, 0.4957, 0.6758], ["O", 0.0597, 0.7782, 0.9532], ["O", 0.369, 0.1174, 0.8005], ["Zr", 0.4412, 0.1222, 0.7398], ["O", 0.3163, 0.2677, 0.6096], ["La", 0.9473, 0.025, 0.7097], ["Zr", 0.675, 0.3963, 0.8545], ["Zr", 0.2302, 0.6245, 0.6012], ["Zr", 0.8793, 0.7452, 0.7514], ["O", 0.7848, 0.3294, 0.8055], ["Zr", 0.3362, 0.0968, 0.6067], ["O", 0.263, 0.357, 0.484], ["O", 0.7981, 0.1486, 0.6731], ["O", 0.5607, 0.2753, 0.8575], ["O", 0.6247, 0.1213, 0.4697], ["O", 0.3837, 0.8905, 0.9711], ["Zr", 0.9092, 0.4151, 0.769], ["O", 0.4692, 0.5182, 0.6664], ["O", 0.6697, 0.204, 0.5739], ["O", 0.9596, 0.2444, 0.7573], ["O", 0.0799, 0.6539, 0.8016], ["O", 0.9898, 0.0261, 0.901], ["O", 0.8112, 0.7873, 0.8966], ["O", 0.8878, 0.8881, 0.977], ["O", 0.0496, 0.7712, 0.8738], ["Zr", 0.951, 0.8718, 0.9156], ["O", 0.3439, 0.9731, 0.7388], ["O", 0.4575, 0.7755, 0.6926], ["O", 0.9008, 0.0974, 0.5216], ["La", 0.5414, 0.6158, 0.563], ["O", 0.0635, 0.5403, 0.8866], ["O", 0.7637, 0.3205, 0.4875], ["Zr", 0.7011, 0.6377, 0.9097], ["O", 0.0146, 0.8537, 0.7491], ["O", 0.0838, 0.5952, 0.5548], ["O", 0.7685, 0.5515, 0.9553], ["O", 0.161, 0.5622, 0.9647], ["O", 0.9855, 0.4507, 0.8246], ["O", 0.1666, 0.2588, 0.8063], ["O", 0.557, 0.4394, 0.5151], ["O", 0.9886, 0.6564, 0.7159], ["O", 0.8772, 0.3792, 0.9915], ["Zr", 0.2513, 0.0186, 0.6897], ["O", 0.8174, 0.5368, 0.8738], ["Zr", 0.1369, 0.2848, 0.6156], ["La", 0.9194, 0.4928, 0.58], ["O", 0.3937, 0.1349, 0.6763], ["Zr", 0.0033, 0.2444, 0.5233], ["O", 0.8225, 0.421, 0.7162], ["O", 0.0442, 0.0093, 0.8113], ["O", 0.2572, 0.4722, 0.8263], ["O", 0.9623, 0.816, 0.5621], ["O", 0.7475, 0.8628, 0.4971], ["Zr", 0.2035, 0.0852, 0.8142], ["La", 0.8632, 0.1531, 0.6048], ["O", 0.8182, 0.848, 0.7035], ["O", 0.592, 0.0828, 0.7122], ["O", 0.7633, 0.2913, 0.8964], ["O", 0.1221, 0.6095, 0.4727], ["La", 0.547, 0.0867, 0.8297], ["O", 0.5644, 0.7291, 0.9365], ["O", 0.3853, 0.6932, 0.6098], ["Zr", 0.4444, 0.6185, 0.7136], ["Zr", 0.6401, 0.6239, 0.7828], ["Zr", 0.8778, 0.9303, 0.5264], ["O", 0.776, 0.9664, 0.5774], ["O", 0.6447, 0.6953, 0.8456], ["O", 0.1023, 0.1545, 0.4746]]}, "structure_after_r2scan": {"lattice_angstrom": [[11.814, 0.0, 0.0], [0.0, 11.814, 0.0], [0.0, 0.0, 32.931]], "sites_fractional": [["Ga", 0.0424, 0.0054, 0.4514], ["Ga", 0.2061, 0.2473, 0.4464], ["Ga", 0.0108, 0.4897, 0.4466], ["Ga", 0.2196, 0.7145, 0.4397], ["Ga", 0.5136, 0.0144, 0.4432], ["Ga", 0.7153, 0.2197, 0.4453], ["Ga", 0.5589, 0.4942, 0.4613], ["Ga", 0.6954, 0.7498, 0.4549], ["As", 0.1117, 0.3712, 0.3966], ["Sb", 0.3616, 0.1315, 0.4058], ["As", 0.1298, 0.8719, 0.4], ["Sb", 0.3853, 0.5981, 0.4105], ["As", 0.626, 0.3707, 0.4031], ["Sb", 0.8769, 0.1087, 0.408], ["As", 0.6121, 0.8706, 0.4008], ["Sb", 0.8622, 0.6301, 0.4128], ["Ga", 0.9963, 0.238, 0.358], ["Ga", 0.2438, 0.001, 0.3576], ["Ga", 0.9998, 0.7457, 0.3608], ["Ga", 0.2421, 0.4977, 0.3592], ["Ga", 0.5019, 0.2501, 0.3597], ["Ga", 0.74, 0.9947, 0.3597], ["Ga", 0.4971, 0.7383, 0.36], ["Ga", 0.7434, 0.502, 0.3608], ["As", 0.125, 0.125, 0.3139], ["Sb", 0.375, 0.375, 0.3139], ["As", 0.125, 0.625, 0.3139], ["Sb", 0.375, 0.875, 0.3139], ["As", 0.625, 0.125, 0.3139], ["Sb", 0.875, 0.375, 0.3139], ["As", 0.625, 0.625, 0.3139], ["Sb", 0.875, 0.875, 0.3139], ["Ga", 0.0087, 0.0, 0.2691], ["Ga", 0.2413, 0.25, 0.2691], ["Ga", 0.0087, 0.5, 0.2691], ["Ga", 0.2413, 0.75, 0.2691], ["Ga", 0.5087, 0.0, 0.2691], ["Ga", 0.7413, 0.25, 0.2691], ["Ga", 0.5087, 0.5, 0.2691], ["Ga", 0.7413, 0.75, 0.2691], ["As", 0.125, 0.375, 0.2242], ["Sb", 0.375, 0.125, 0.2242], ["As", 0.125, 0.875, 0.2242], ["Sb", 0.375, 0.625, 0.2242], ["As", 0.625, 0.375, 0.2242], ["Sb", 0.875, 0.125, 0.2242], ["As", 0.625, 0.875, 0.2242], ["Sb", 0.875, 0.625, 0.2242], ["Ga", 0.0087, 0.25, 0.1794], ["Ga", 0.2413, 0.0, 0.1794], ["Ga", 0.0087, 0.75, 0.1794], ["Ga", 0.2413, 0.5, 0.1794], ["Ga", 0.5087, 0.25, 0.1794], ["Ga", 0.7413, 0.0, 0.1794], ["Ga", 0.5087, 0.75, 0.1794], ["Ga", 0.7413, 0.5, 0.1794], ["As", 0.125, 0.125, 0.1345], ["Sb", 0.375, 0.375, 0.1345], ["As", 0.125, 0.625, 0.1345], ["Sb", 0.375, 0.875, 0.1345], ["As", 0.625, 0.125, 0.1345], ["Sb", 0.875, 0.375, 0.1345], ["As", 0.625, 0.625, 0.1345], ["Sb", 0.875, 0.875, 0.1345], ["Ga", 0.0128, 0.0012, 0.0901], ["Ga", 0.245, 0.2455, 0.0905], ["Ga", 0.0095, 0.5041, 0.0917], ["Ga", 0.247, 0.7455, 0.0878], ["Ga", 0.5127, 0.9991, 0.0867], ["Ga", 0.7428, 0.2459, 0.0906], ["Ga", 0.5048, 0.5081, 0.0894], ["Ga", 0.7374, 0.7519, 0.088], ["As", 0.1231, 0.372, 0.0494], ["Sb", 0.3777, 0.1282, 0.0408], ["As", 0.1411, 0.8861, 0.0454], ["Sb", 0.3887, 0.6345, 0.0363], ["As", 0.6342, 0.3875, 0.0487], ["Sb", 0.8726, 0.1177, 0.0452], ["As", 0.6253, 0.8717, 0.0377], ["Sb", 0.8866, 0.6357, 0.0458], ["Ga", 0.9836, 0.2722, 0.0075], ["Ga", 0.2738, 0.9794, 0.9939], ["Ga", 0.9983, 0.7908, 0.0053], ["Ga", 0.2265, 0.5075, 0.0088], ["Ga", 0.53, 0.2571, 0.0071], ["Ga", 0.7725, 0.9737, 0.9961], ["Ga", 0.4949, 0.7841, 0.9818], ["Ga", 0.7769, 0.484, 0.0057], ["O", 0.8188, 0.5866, 0.7811], ["Zr", 0.9468, 0.6088, 0.8405], ["La", 0.1037, 0.9107, 0.6102], ["O", 0.2922, 0.7258, 0.9042], ["Zr", 0.1232, 0.2744, 0.7388], ["La", 0.8965, 0.1555, 0.8243], ["La", 0.7968, 0.7984, 0.6296], ["O", 0.702, 0.7899, 0.7687], ["O", 0.8544, 0.5894, 0.6331], ["O", 0.297, 0.9342, 0.6413], ["La", 0.5916, 0.1231, 0.6417], ["O", 0.3083, 0.2542, 0.7379], ["O", 0.6096, 0.5849, 0.7207], ["O", 0.1809, 0.7746, 0.5653], ["O", 0.0312, 0.2394, 0.9565], ["Zr", 0.1453, 0.6596, 0.9161], ["O", 0.1995, 0.4701, 0.6243], ["O", 0.6925, 0.4668, 0.578], ["O", 0.7338, 0.0336, 0.9475], ["O", 0.5165, 0.0593, 0.8947], ["La", 0.3475, 0.8601, 0.5361], ["O", 0.1073, 0.109, 0.725], ["La", 0.6059, 0.9965, 0.5349], ["O", 0.0583, 0.4365, 0.743], ["Zr", 0.6557, 0.144, 0.9142], ["Zr", 0.2342, 0.5917, 0.7774], ["O", 0.0135, 0.8863, 0.4884], ["La", 0.4485, 0.6526, 0.8681], ["O", 0.1244, 0.6999, 0.644], ["O", 0.2124, 0.7809, 0.7613], ["O", 0.459, 0.9521, 0.49], ["O", 0.1956, 0.3032, 0.896], ["O", 0.6169, 0.6927, 0.6225], ["O", 0.7349, 0.0649, 0.8545], ["Zr", 0.1207, 0.75, 0.7063], ["O", 0.2376, 0.6207, 0.7122], ["O", 0.5839, 0.2315, 0.9587], ["O", 0.0128, 0.4006, 0.4927], ["O", 0.4803, 0.7123, 0.7659], ["O", 0.3232, 0.6812, 0.8164], ["O", 0.9816, 0.3648, 0.6242], ["O", 0.6131, 0.6353, 0.4799], ["La", 0.7263, 0.86, 0.8377], ["O", 0.2109, 0.0415, 0.9482], ["La", 0.3637, 0.3487, 0.672], ["O", 0.8597, 0.3042, 0.5546], ["O", 0.5684, 0.4876, 0.8087], ["O", 0.3106, 0.5501, 0.5458], ["Zr", 0.123, 0.3724, 0.8495], ["O", 0.6289, 0.9099, 0.6585], ["O", 0.0363, 0.1642, 0.579], ["La", 0.4089, 0.3504, 0.7972], ["O", 0.5841, 0.3055, 0.6709], ["O", 0.2419, 0.0106, 0.5633], ["Zr", 0.6553, 0.9243, 0.7245], ["O", 0.4781, 0.0036, 0.5958], ["O", 0.127, 0.3381, 0.5534], ["Zr", 0.1125, 0.1532, 0.9127], ["Zr", 0.0822, 0.7332, 0.5192], ["La", 0.714, 0.2373, 0.7269], ["O", 0.9961, 0.251, 0.8725], ["O", 0.1091, 0.9085, 0.6838], ["O", 0.5891, 0.5111, 0.8917], ["O", 0.4606, 0.8663, 0.8413], ["O", 0.8992, 0.7783, 0.8142], ["Zr", 0.6808, 0.3307, 0.5391], ["O", 0.1519, 0.3171, 0.6794], ["O", 0.1648, 0.111, 0.6397], ["O", 0.9264, 0.96, 0.6362], ["La", 0.9056, 0.3888, 0.9195], ["O", 0.372, 0.4967, 0.7504], ["O", 0.7665, 0.0264, 0.7536], ["La", 0.3446, 0.9461, 0.8964], ["O", 0.5319, 0.8071, 0.5583], ["O", 0.2212, 0.0879, 0.868], ["Zr", 0.3773, 0.8436, 0.7874], ["Zr", 0.0846, 0.8326, 0.8071], ["O", 0.2263, 0.7848, 0.4888], ["Zr", 0.497, 0.8184, 0.6286], ["La", 0.6738, 0.4961, 0.6594], ["Zr", 0.1888, 0.4603, 0.517], ["O", 0.5411, 0.2264, 0.7651], ["O", 0.5148, 0.9545, 0.7657], ["O", 0.2396, 0.9046, 0.8249], ["La", 0.0378, 0.4986, 0.6725], ["O", 0.0589, 0.7683, 0.9529], ["O", 0.3719, 0.1297, 0.8032], ["Zr", 0.435, 0.1124, 0.7388], ["O", 0.3142, 0.2548, 0.6095], ["La", 0.932, 0.0171, 0.7062], ["Zr", 0.6664, 0.3941, 0.8519], ["Zr", 0.2273, 0.6219, 0.5987], ["Zr", 0.8708, 0.7409, 0.751], ["O", 0.7707, 0.3313, 0.8026], ["Zr", 0.3237, 0.0812, 0.6074], ["O", 0.2621, 0.3553, 0.48], ["O", 0.7897, 0.1406, 0.6684], ["O", 0.5501, 0.2771, 0.8507], ["O", 0.6211, 0.1098, 0.4676], ["O", 0.3842, 0.8892, 0.9687], ["Zr", 0.8921, 0.4178, 0.766], ["O", 0.4597, 0.5177, 0.662], ["O", 0.6517, 0.1848, 0.5703], ["O", 0.9383, 0.2455, 0.7553], ["O", 0.0748, 0.6478, 0.7998], ["O", 0.9926, 0.0162, 0.9003], ["O", 0.8076, 0.7812, 0.8976], ["O", 0.8919, 0.8817, 0.9782], ["O", 0.0444, 0.763, 0.8733], ["Zr", 0.9488, 0.8656, 0.9166], ["O", 0.3007, 0.9911, 0.7475], ["O", 0.4439, 0.7746, 0.684], ["O", 0.9023, 0.0842, 0.5215], ["La", 0.5301, 0.6054, 0.5588], ["O", 0.06, 0.5312, 0.8846], ["O", 0.7542, 0.3132, 0.4863], ["Zr", 0.6989, 0.6323, 0.9095], ["O", 0.0061, 0.8465, 0.75], ["O", 0.0817, 0.5824, 0.5527], ["O", 0.7646, 0.5469, 0.955], ["O", 0.1655, 0.5532, 0.9627], ["O", 0.9755, 0.4458, 0.8214], ["O", 0.1451, 0.2447, 0.8036], ["O", 0.5517, 0.4294, 0.5122], ["O", 0.9778, 0.6572, 0.7126], ["O", 0.8742, 0.3722, 0.9897], ["Zr", 0.2301, 0.0272, 0.6908], ["O", 0.8126, 0.5335, 0.8727], ["Zr", 0.1328, 0.2814, 0.6143], ["La", 0.9062, 0.4902, 0.5765], ["O", 0.3848, 0.1203, 0.6766], ["Zr", 0.9984, 0.2361, 0.5232], ["O", 0.8062, 0.4188, 0.7126], ["O", 0.0425, 0.0051, 0.8081], ["O", 0.2454, 0.4606, 0.8201], ["O", 0.9481, 0.7914, 0.557], ["O", 0.7403, 0.8573, 0.493], ["Zr", 0.2066, 0.0772, 0.809], ["La", 0.8548, 0.1289, 0.6003], ["O", 0.8087, 0.8389, 0.7027], ["O", 0.5857, 0.0785, 0.7091], ["O", 0.7528, 0.2888, 0.8942], ["O", 0.1176, 0.601, 0.4699], ["La", 0.5513, 0.0876, 0.8258], ["O", 0.561, 0.7244, 0.9354], ["O", 0.3779, 0.7024, 0.603], ["Zr", 0.4346, 0.6209, 0.7087], ["Zr", 0.6274, 0.6263, 0.7797], ["Zr", 0.8713, 0.9157, 0.5241], ["O", 0.7692, 0.9496, 0.5741], ["O", 0.6368, 0.6929, 0.8446], ["O", 0.0978, 0.1488, 0.4732]]}, "definitions": "The barrier for holes is the channel's valence edge less the insulator's, and that for electrons is the insulator's conduction edge less the channel's. By our own rule, the glass's valence edge passes over one filled level for every 20 anions, which in oxides usually puts it 0.2 to 0.7 eV under the highest, and with nitrogen can put it further. Its conduction edge passes over up to as many empty levels that are spread over fewer than ten atoms.", "run_times": ["r²SCAN and HSE06 on the channel's crystal in our DFT code (8 atoms): 91 s on 16 vCPUs (AMD EPYC).", "melt, quench and vibrations of the glass with PET-MAD, 6 runs (98 atoms): 708 to 824 s each on 4 vCPUs (Intel Xeon).", "r²SCAN relaxation of the glass in our DFT code, 6 runs (98 atoms): 171 to 575 s each on 16 vCPUs (AMD EPYC, Intel Xeon).", "levels of the glass in our DFT code, once with HSE06 and twice with dielectric-dependent PBE0, 6 runs (98 atoms): 228 to 655 s each on 16 vCPUs (AMD EPYC, Intel Xeon).", "melt and quench of the insulator on the channel with PET-MAD, 10 runs (240 atoms): 626 to 1,362 s each on 16 vCPUs (AMD EPYC, Intel Xeon).", "r²SCAN relaxation of the stack in our DFT code, 10 runs (240 atoms): 309 to 673 s each on 16 vCPUs (AMD EPYC, Intel Xeon)."]}